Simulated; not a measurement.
{"formula": "Cs2RbCu2F7", "space_group": "I4/mmm", "property": "relaxed structure and formation energy", "method": {"name": "r²SCAN", "program": "dft", "known_error": "On oxides and halides in our tests, it missed measured formation enthalpies by 0.07 eV per atom and volumes by 1% on average. Its competing phases and elements may have used any of our builds. Put on one zero, their energies agreed within 0.13 meV per atom in nine of ten, but about one magnetic run in fifty ended in another state."}, "notes": ["A learned potential took the relaxation's first steps, and DFT finished it. No distortion of lower symmetry was looked for, except any that an order of spins or orbitals brings, so the crystal may be unstable against one.", "The hull is built from a list of measured and predicted phases of these elements, in the same method. Most of those were relaxed by a learned potential and then loosely by DFT, which in a few left the potential's cell as it was.", "In our tests the cohesive energies of 22 transition metals missed by 0.4 eV per atom on average, and a compound carries its elements' errors in proportion.", "The states at the Fermi level are averaged over about 0.1 eV.", "A label such as F1 counts that element's sites, in the structure's order.", "The formation energy is relative to bcc Cs, bcc Rb, fcc Cu and F₂ molecules.", "Our list of phases has no other structure of this formula, so none was compared.", "Without a U, r²SCAN can turn an insulating oxide or halide with moments into a metal.", "r²SCAN can give a metal moments that are too large, or that the real one lacks, and can choose the wrong order."], "caution": "Some of these results are doubtful; see the notes after them.", "values": {"formation_energy_eV_per_atom": -2.437, "energy_above_hull_meV_per_atom": 40, "cohesive_energy_eV_per_atom": 3.77, "band_gap_eV": 0.0, "states_at_fermi_level_per_eV_per_atom": 0.15, "unenhanced_sommerfeld_coefficient_mJ_per_K2_per_mol_of_atoms": 0.34, "density_g_per_cm3": 5.09, "volume_Å3_per_atom": 16.61, "magnetic_order": "antiferromagnetic", "kind_of_order_is_decided_in_this_method": true, "net_moment_μB_per_formula_unit": 0.0, "dimensions_of_bonding": 3, "is_polar": false, "nearest_neighbours_Å": {"Cu–F": 1.9, "Rb–F": 2.87, "Cs–F": 2.98}, "neighbours": {"Cs": "9 F (4 at 2.98, 4 at 3.01 and 1 at 3.18 Å)", "Rb": "12 F (8 at 2.87 and 4 at 3.01 Å) [RbF₁₂ cuboctahedron]", "Cu": "6 F (1 at 1.90, 1 at 1.93 and 4 at 2.13 Å) [CuF₆ octahedron, uneven bonds]", "F1": "2 Cu at 1.93 Å (180° apart) and 4 Rb at 3.01 Å", "F2": "1 Cu at 1.90 Å and 5 Cs (4 at 3.01 and 1 at 3.18 Å)", "F3": "2 Cu at 2.13 Å (180° apart), 2 Rb at 2.87 Å and 2 Cs at 2.98 Å"}, "shortest_distances_of_other_pairs_Å": {"Rb–Cu": 3.57, "Cs–Cu": 3.66, "Cu–Cu": 3.87}, "lowest_mixture_of_other_formulas": [{"formula": "Cs2CuF4", "space_group": "Cmce", "share_of_atoms": 0.583, "formation_energy_eV_per_atom": -2.546, "structure_is_by_analogy": true}, {"formula": "RbCuF3", "space_group": "I4/mcm", "share_of_atoms": 0.417, "formation_energy_eV_per_atom": -2.38, "structure_is_from": "the Materials Project"}], "energy_above_that_mixture_meV_per_atom": 40}, "structure": {"cell": {"a": 4.251, "c": 22.06}, "sites": [["Cs", "4e", 0, 0, 0.1821], ["Rb", "2a", 0, 0, 0], ["Cu", "4e", 0, 0, 0.4123], ["F", "2b", 0, 0, 0.5], ["F", "4e", 0, 0, 0.3262], ["F", "8g", 0, 0.5, 0.0877]], "relaxed_in": "r²SCAN", "before_relaxation": {"source": "a calculated one from the Alexandria database", "space_group": "I4/mmm", "cell": {"a": 4.26, "c": 22.776}, "sites": [["Cs", "4e", 0, 0, 0.1829], ["Rb", "2a", 0, 0, 0], ["Cu", "4e", 0, 0, 0.4114], ["F", "2b", 0, 0, 0.5], ["F", "4e", 0, 0, 0.324], ["F", "8g", 0, 0.5, 0.0886]]}}, "notes_on_the_results": {"notes": ["Through its 6 F, Cu shares corners with 5 Cu (Cu–F–Cu 180°). That count leaves out Cs and Rb.", "The Cu ions lie on a symmetry axis and, by a rough count from the net moment, may have their d level partly filled, and no run started from a Jahn–Teller distortion that alternates from ion to ion. So r²SCAN could have missed a gap that needs such a distortion, or an order of the orbitals or charges."]}, "run_times": {"relaxation_and_ground_state": ["The learned potential PET-MAD, first guess at the structure, which DFT may not use (12 atoms): 17 s on 4 vCPUs (Intel Xeon).", "r²SCAN single point, 7 runs: from 18 s (12 atoms, 49 k-points, spin-polarised) to 51 s (24 atoms, 64 k-points, spin-polarised, light settings) on 4 vCPUs (Intel Xeon), summing to 4.0 min.", "r²SCAN single point, 7 runs (spin-polarised): from 9 s (24 atoms, 100 k-points, light settings) to 42 s (24 atoms, 288 k-points) on 16 vCPUs, summing to 2.5 min.", "r²SCAN relaxation, 3 runs (spin-polarised): from 17 s (24 atoms, 48 k-points, 5 steps) to 46 s (12 atoms, 576 k-points, 6 steps) on 16 vCPUs (Intel Xeon), summing to 81 s.", "r²SCAN single point with band energies (12 atoms, 576 k-points, bands at 106 k-points, spin-polarised): 46 s on 16 vCPUs (Intel Xeon).", "Together these used 91 vCPU-minutes."]}}